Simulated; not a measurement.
{"material": "amorphous SiO₂/largely crystalline HfO₂ with an oxide layer of 75% Zr and 25% Na", "family": "dipole layers between amorphous silica and largely crystalline hafnia", "design": {"dopant": "Zr", "codopant": "Na", "share": 25}, "added_cations_1e14_per_cm2": {"Na": 1.81, "Zr": 5.44}, "method": "Learned potentials made this structure. NEP89 quenched the two films, and PET-MAD relaxed them, and then, with every mass set to 25 u, melted the middle of the stack at 5000 K, held it at 3200 K for 4.5 ps, cooled it to 1400 K in 9 ps and then to 100 K, and relaxed it. r²SCAN at 500 eV (PAW, Γ point, dipole correction) then relaxed it for up to 12 steps, towards 0.12 eV/Å. Atoms tagged 0 stayed where the potentials put them, and those tagged 2 moved as one body. The undoped stacks' and crystalline oxides' values were calculated beforehand in the DFT code, with the same PAW files. A threshold shift is the vacuum step of a blank, which is the same stack with a layer of HfO₂, less this stack's.", "check_against_measurements": "This method missed its check: for six elements, differences between mean shifts were 0.32 V off, where 0.25 was allowed and predicting no change gives 0.44. That supports a large change's direction, and not its size. The other quantities are unchecked. No measured shift was compared for Na. No measured shift was compared for Zr.", "limits": "There is no silicon channel, gate metal or fixed charge, and the layer was put at the interface by hand. The potentials have no explicit long-range electrostatics. PET-MAD's energies favour large dipoles more than r²SCAN's do, so it probably exaggerates differences between layers. The slab's free faces can set its gap. The melt's height is fixed by an assumed volume for each oxide, which the added thickness mostly repeats.", "note": "This is one small glass. Its step scatters from glass to glass by 0.6 to 1.2 V, depending on the layer, so only the mean of many is a prediction. A state's shares are as the DFT code divides it among the atoms, and another division would give other shares.", "zero_of_the_shifts": "The blank only adds HfO₂ to HfO₂, which should shift nothing, yet its vacuum step lies 0.26 ± 0.05 V from that of the stack with no layer, for an unknown cause. So the zero of these shifts is unsure by about that much, and those from the blank were mostly more negative than the measured ones.", "threshold_shift_of_all_cells_V": {"mean": -0.462, "standard_error": 0.076, "cells": 128, "mean_from_the_stack_with_no_layer": -0.198}, "r2SCAN": {"vacuum_step_hafnia_less_silica_eV": -1.423, "slab_gap_eV": 4.408, "highest_filled_state_shares": {"O": 0.95, "Si": 0.0, "Hf": 0.04, "Na": 0.0, "Zr": 0.0}, "lowest_empty_state_shares": {"O": 0.43, "Si": 0.0, "Hf": 0.26, "Na": 0.02, "Zr": 0.29}, "threshold_shift_V": 0.675, "largest_force_left_eV_per_angstrom": 0.077, "dopants": {"Na": {"effective_coordination_number": 3.89, "oxygen_bond_angstrom": 2.376, "share_of_its_oxygens_on_Si": 0.12, "share_of_its_oxygens_on_Hf": 0.88}, "Zr": {"effective_coordination_number": 4.92, "oxygen_bond_angstrom": 2.051, "share_of_its_oxygens_on_Si": 0.31, "share_of_its_oxygens_on_Hf": 0.73}}, "Si_O_Si_bridges": 44, "oxygens_on_one_Si": 8, "O_O_bonds": 0}, "structure_from_the_learned_potentials": {"cell_angstrom": [10.5, 10.5, 29.0], "elements": "O Si Si O Si Si O O O O O O O O Si Si O Si O O Si O Si O O O O O O O O O Si Si Si Si O Si O O O O O O O O O Si Si Si O O Si O Si Si Si O O Si O Si O O O O O O O O Si O O O O Hf O Hf Hf O O Hf O O Hf O O O O O O O O O Hf O O O O Hf Hf O Hf Hf Hf O O Hf O Hf O O Hf Hf Hf O Hf O Hf Hf O Hf O O O O O O O O O O O O Hf O O Hf O O Hf Hf O O Na O O O O O Zr O Zr O Zr O Zr Na Zr O O O Zr O O", "tags": "001111010100100111101010100001111000001110011111100001000101111000001001212112212111211222221112121212211222212222211212111111122121111222211212111111111111111111111", "positions_angstrom": [[3.792, 8.636, 7.671], [7.759, 6.128, 5.938], [9.935, 1.047, 9.381], [3.854, 9.208, 12.393], [10.482, 8.706, 8.896], [1.69, 10.06, 10.65], [2.529, 9.743, 5.742], [4.144, 5.246, 9.852], [0.84, 8.974, 7.546], [9.659, 7.336, 9.024], [9.82, 1.981, 8.074], [0.315, 0.647, 6.054], [1.162, 8.673, 10.006], [5.934, 2.507, 5.648], [5.158, 8.145, 8.413], [6.713, 10.422, 11.851], [5.787, 0.642, 12.966], [3.161, 1.26, 9.083], [2.815, 1.889, 12.363], [5.305, 6.587, 8.03], [9.922, 2.861, 11.766], [7.894, 6.068, 7.549], [4.67, 5.247, 11.371], [7.062, 10.428, 5.602], [6.699, 2.928, 9.832], [6.581, 5.103, 5.49], [7.075, 1.338, 7.8], [5.059, 8.904, 5.365], [7.426, 7.683, 5.529], [4.894, 8.299, 9.978], [1.183, 9.971, 12.147], [6.35, 0.44, 10.316], [7.502, 4.088, 10.676], [0.003, 4.905, 6.077], [1.467, 10.311, 6.827], [2.9, 5.617, 5.871], [6.392, 8.9, 7.67], [5.436, 4.038, 5.956], [3.516, 4.282, 11.992], [4.643, 6.716, 12.063], [8.299, 10.466, 12.149], [0.161, 3.307, 5.924], [8.515, 2.015, 5.751], [6.258, 4.854, 11.419], [0.896, 0.848, 10.028], [9.299, 1.908, 10.59], [2.894, 2.685, 9.853], [10.033, 2.128, 14.849], [6.149, 1.538, 9.115], [7.073, 1.446, 6.182], [10.377, 5.223, 7.676], [4.625, 1.343, 8.38], [3.629, 8.592, 6.036], [8.487, 4.998, 9.726], [6.535, 8.962, 6.031], [9.963, 1.967, 6.454], [4.356, 5.309, 8.295], [0.888, 3.526, 11.435], [9.2, 5.596, 5.356], [2.506, 3.125, 11.391], [3.178, 0.032, 10.185], [4.87, 8.264, 11.596], [9.465, 9.998, 9.112], [1.372, 5.433, 5.403], [4.016, 4.548, 5.284], [2.956, 5.472, 7.497], [5.168, 4.098, 7.571], [2.117, 0.875, 7.901], [10.24, 1.989, 13.153], [3.246, 7.139, 5.464], [9.157, 5.873, 8.529], [0.695, 2.431, 15.902], [4.256, 7.386, 23.716], [7.612, 3.824, 19.892], [0.759, 10.2, 23.671], [5.89, 0.056, 19.646], [4.321, 9.1, 20.07], [0.758, 3.58, 22.181], [4.259, 8.832, 22.194], [0.972, 6.128, 19.11], [6.01, 4.995, 21.699], [2.558, 4.894, 19.59], [9.008, 6.968, 16.674], [4.356, 8.872, 16.185], [4.257, 3.579, 22.183], [6.201, 1.348, 17.489], [9.05, 3.408, 14.897], [6.01, 10.245, 21.709], [0.757, 4.946, 23.656], [7.756, 10.199, 23.67], [7.76, 4.947, 23.656], [2.508, 4.994, 21.7], [0.914, 8.791, 16.096], [0.691, 9.212, 20.103], [2.559, 9.914, 16.206], [7.755, 2.142, 23.712], [9.66, 4.087, 17.851], [7.755, 7.386, 23.714], [9.17, 9.323, 17.921], [6.007, 6.242, 23.286], [9.553, 10.469, 19.568], [4.256, 2.14, 23.714], [0.758, 8.834, 22.196], [9.47, 8.894, 15.908], [7.777, 2.564, 18.288], [2.508, 2.465, 21.899], [9.508, 7.719, 21.904], [7.758, 8.833, 22.195], [9.506, 10.246, 21.714], [5.827, 5.081, 19.608], [6.007, 7.719, 21.903], [2.507, 10.246, 21.711], [9.507, 6.24, 23.286], [9.506, 0.998, 23.295], [2.507, 6.241, 23.286], [2.35, 0.995, 17.467], [9.815, 5.173, 19.561], [0.758, 2.142, 23.71], [0.749, 2.476, 17.944], [6.007, 0.994, 23.293], [4.219, 1.073, 19.227], [2.436, 10.302, 19.56], [6.158, 6.503, 18.001], [5.223, 3.919, 18.087], [7.646, 1.097, 19.751], [9.398, 1.483, 17.962], [7.782, 9.045, 20.071], [9.507, 2.467, 21.9], [4.262, 10.198, 23.668], [9.541, 8.467, 13.926], [4.259, 4.945, 23.656], [2.62, 8.883, 18.13], [0.76, 3.724, 20.044], [6.058, 9.178, 18.091], [5.321, 5.101, 16.356], [9.508, 4.994, 21.698], [6.006, 2.466, 21.9], [7.756, 3.581, 22.181], [2.508, 7.72, 21.904], [4.343, 3.545, 15.74], [4.11, 2.324, 17.289], [2.508, 0.996, 23.294], [8.206, 6.367, 19.586], [0.758, 7.386, 23.715], [1.449, 6.872, 17.057], [7.221, 4.011, 16.907], [6.383, 8.787, 11.968], [0.827, 1.116, 19.497], [4.321, 0.844, 15.545], [4.262, 3.859, 20.215], [3.714, 0.497, 13.375], [3.775, 6.307, 16.846], [8.468, 5.037, 15.905], [6.823, 5.762, 15.084], [7.788, 7.84, 18.399], [7.402, 9.181, 15.545], [9.984, 10.178, 13.115], [7.25, 7.602, 13.727], [5.907, 10.179, 16.222], [8.586, 3.793, 11.909], [2.107, 0.008, 14.416], [4.081, 6.309, 19.581], [4.342, 7.78, 18.14], [2.512, 3.565, 18.028], [9.595, 0.524, 15.022]]}, "structure_after_r2SCAN": {"cell_angstrom": [10.5, 10.5, 29.0], "elements": "O Si Si O Si Si O O O O O O O O Si Si O Si O O Si O Si O O O O O O O O O Si Si Si Si O Si O O O O O O O O O Si Si Si O O Si O Si Si Si O O Si O Si O O O O O O O O Si O O O O Hf O Hf Hf O O Hf O O Hf O O O O O O O O O Hf O O O O Hf Hf O Hf Hf Hf O O Hf O Hf O O Hf Hf Hf O Hf O Hf Hf O Hf O O O O O O O O O O O O Hf O O Hf O O Hf Hf O O Na O O O O O Zr O Zr O Zr O Zr Na Zr O O O Zr O O", "tags": "001111010100100111101010100001111000001110011111100001000101111000001001212112212111211222221112121212211222212222211212111111122121111222211212111111111111111111111", "positions_angstrom": [[3.792, 8.636, 7.671], [7.759, 6.128, 5.938], [9.923, 1.032, 9.376], [3.706, 9.083, 12.38], [10.474, 8.702, 8.888], [1.648, 10.038, 10.655], [2.529, 9.743, 5.742], [4.12, 5.207, 9.846], [0.84, 8.974, 7.546], [9.644, 7.337, 9.015], [9.82, 1.981, 8.074], [0.315, 0.647, 6.054], [1.14, 8.647, 10.007], [5.934, 2.507, 5.648], [5.158, 8.145, 8.413], [6.593, 10.411, 11.898], [5.57, 0.581, 12.96], [3.16, 1.226, 9.1], [2.72, 1.833, 12.455], [5.305, 6.587, 8.03], [9.887, 2.783, 11.805], [7.894, 6.068, 7.549], [4.651, 5.187, 11.359], [7.062, 10.428, 5.602], [6.713, 2.91, 9.819], [6.581, 5.103, 5.49], [7.075, 1.338, 7.8], [5.059, 8.904, 5.365], [7.426, 7.683, 5.529], [4.881, 8.281, 9.976], [1.072, 9.977, 12.127], [6.309, 0.434, 10.34], [7.507, 4.065, 10.668], [0.003, 4.905, 6.077], [1.467, 10.311, 6.827], [2.9, 5.617, 5.871], [6.392, 8.9, 7.67], [5.436, 4.038, 5.956], [3.509, 4.217, 12.001], [4.619, 6.658, 12.046], [8.172, 10.478, 12.245], [0.161, 3.307, 5.924], [8.515, 2.015, 5.751], [6.246, 4.82, 11.4], [0.891, 0.826, 9.992], [9.282, 1.838, 10.614], [2.893, 2.622, 9.919], [9.839, 1.998, 14.878], [6.145, 1.52, 9.12], [7.073, 1.446, 6.182], [10.377, 5.223, 7.676], [4.625, 1.343, 8.38], [3.629, 8.592, 6.036], [8.496, 4.986, 9.728], [6.535, 8.962, 6.031], [9.963, 1.967, 6.454], [4.356, 5.309, 8.295], [0.854, 3.453, 11.482], [9.2, 5.596, 5.356], [2.473, 3.054, 11.449], [3.151, -0.007, 10.198], [4.799, 8.215, 11.589], [9.449, 9.986, 9.095], [1.372, 5.433, 5.403], [4.016, 4.548, 5.284], [2.956, 5.472, 7.497], [5.168, 4.098, 7.571], [2.117, 0.875, 7.901], [10.156, 1.913, 13.202], [3.246, 7.139, 5.464], [9.157, 5.873, 8.529], [0.454, 2.292, 15.982], [3.942, 7.042, 23.785], [7.311, 3.531, 19.951], [0.445, 9.856, 23.74], [5.596, -0.283, 19.718], [4.024, 8.75, 20.134], [0.444, 3.236, 22.25], [3.945, 8.488, 22.263], [0.687, 5.799, 19.176], [5.696, 4.651, 21.769], [2.264, 4.578, 19.668], [8.735, 6.753, 16.67], [4.08, 8.585, 16.243], [3.943, 3.236, 22.252], [5.894, 1.048, 17.569], [8.829, 3.255, 14.895], [5.696, 9.901, 21.779], [0.443, 4.602, 23.725], [7.442, 9.856, 23.74], [7.446, 4.603, 23.725], [2.194, 4.65, 21.769], [0.637, 8.548, 16.137], [0.375, 8.881, 20.161], [2.294, 9.642, 16.221], [7.441, 1.798, 23.781], [9.356, 3.823, 17.903], [7.441, 7.043, 23.784], [8.857, 9.078, 17.958], [5.693, 5.898, 23.355], [9.262, 10.168, 19.633], [3.942, 1.796, 23.783], [0.444, 8.49, 22.266], [9.198, 8.664, 15.926], [7.467, 2.261, 18.358], [2.194, 2.121, 21.968], [9.194, 7.375, 21.974], [7.444, 8.489, 22.264], [9.192, 9.902, 21.784], [5.501, 4.756, 19.683], [5.693, 7.375, 21.972], [2.193, 9.902, 21.781], [9.193, 5.897, 23.355], [9.192, 0.654, 23.364], [2.193, 5.898, 23.355], [2.056, 0.72, 17.471], [9.531, 4.851, 19.634], [0.444, 1.798, 23.78], [0.471, 2.194, 18.021], [5.693, 0.651, 23.362], [3.91, 0.713, 19.289], [2.14, 9.954, 19.626], [5.886, 6.184, 18.095], [4.942, 3.61, 18.152], [7.336, 0.782, 19.822], [9.114, 1.219, 18.066], [7.464, 8.722, 20.132], [9.193, 2.123, 21.97], [3.948, 9.854, 23.737], [9.354, 8.362, 13.932], [3.945, 4.602, 23.726], [2.333, 8.582, 18.165], [0.461, 3.382, 20.099], [5.778, 8.865, 18.138], [5.049, 4.795, 16.423], [9.194, 4.65, 21.768], [5.692, 2.122, 21.969], [7.442, 3.237, 22.251], [2.194, 7.376, 21.973], [4.062, 3.243, 15.8], [3.815, 2.032, 17.337], [2.194, 0.653, 23.363], [8.003, 6.106, 19.61], [0.444, 7.042, 23.784], [1.128, 6.606, 17.123], [6.933, 3.654, 16.919], [6.282, 8.77, 12.011], [0.559, 0.777, 19.538], [4.082, 0.56, 15.579], [3.955, 3.525, 20.281], [3.511, 0.339, 13.416], [3.502, 6.001, 16.912], [8.194, 4.772, 16.007], [6.548, 5.52, 15.191], [7.519, 7.549, 18.437], [7.141, 8.974, 15.541], [9.873, 10.074, 13.166], [7.039, 7.378, 13.746], [5.634, 9.897, 16.291], [8.569, 3.746, 11.907], [1.867, -0.2, 14.443], [3.773, 5.984, 19.63], [4.051, 7.472, 18.187], [2.24, 3.262, 18.107], [9.395, 0.4, 15.042]]}, "run_times": ["melt and quench of 2 cells with the learned potential PET-MAD, 64 runs (165 atoms): 2,110 to 6,546 s each on 4 vCPUs (AMD EPYC, Intel Xeon).", "r²SCAN relaxation, 128 runs (165 atoms): 109 to 1,124 s each on 16 vCPUs (AMD EPYC, Intel Xeon).", "HSE06 single point, 4 runs (165 atoms): 453 to 757 s each on 16 vCPUs (AMD EPYC)."]}